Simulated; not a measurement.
{"formula": "C20H14OS", "space_group": "P2_1/m", "property": "band gap", "method": {"name": "HSE06, without phonons or spin–orbit coupling, but for the values that name the coupling", "program": "dft", "known_error": ""}, "notes": ["Coordinates of k are in the reciprocal axes of the conventional cell."], "structure": {"cell": {"a": 10.123, "b": 6.51, "c": 11.351, "beta": 110.67}, "sites": [["C", "2e", 0.0404, 0.25, 0.0626], ["C", "2e", 0.0694, 0.25, 0.6159], ["C", "2e", 0.0834, 0.25, 0.496], ["C", "2e", 0.1048, 0.25, 0.2856], ["C", "2e", 0.1452, 0.25, 0.1807], ["C", "2e", 0.178, 0.25, 0.7358], ["C", "2e", 0.3196, 0.25, 0.759], ["C", "2e", 0.3849, 0.25, 0.998], ["C", "2e", 0.4278, 0.25, 0.8833], ["C", "2e", 0.592, 0.25, 0.4367], ["C", "2e", 0.6008, 0.25, 0.5618], ["C", "2e", 0.7011, 0.25, 0.3891], ["C", "2e", 0.719, 0.25, 0.6716], ["C", "2e", 0.8457, 0.25, 0.4541], ["C", "2e", 0.8579, 0.25, 0.1547], ["C", "2e", 0.8609, 0.25, 0.6845], ["C", "2e", 0.8979, 0.25, 0.0498], ["C", "2e", 0.9209, 0.25, 0.5919], ["C", "2e", 0.9509, 0.25, 0.3985], ["C", "2e", 0.9612, 0.25, 0.2757], ["H", "2e", 0.0702, 0.25, 0.9799], ["H", "2e", 0.1444, 0.25, 0.8166], ["H", "2e", 0.2558, 0.25, 0.1908], ["H", "2e", 0.36, 0.25, 0.6823], ["H", "2e", 0.4796, 0.25, 0.0822], ["H", "2e", 0.4858, 0.25, 0.367], ["H", "2e", 0.5004, 0.25, 0.5761], ["H", "2e", 0.6688, 0.25, 0.2872], ["H", "2e", 0.6959, 0.25, 0.7581], ["H", "2e", 0.7464, 0.25, 0.1406], ["H", "2e", 0.8161, 0.25, 0.9574], ["H", "2e", 0.9344, 0.25, 0.781], ["H", "4f", 0.3225, 0.1134, -0.0006], ["O", "2e", 0.554, 0.25, 0.8956], ["S", "2e", 0.2213, 0.25, 0.4416]], "relaxed_in": "r²SCAN+rVV10", "starting_structure": "a measured one from the Crystallography Open Database"}, "values": {"band_gap_eV": 1.87, "gap_type": "indirect, but nearly direct", "valence_top_at": "zone-boundary point k = (0, 0, 0.5)", "conduction_bottom_at": "Γ", "least_direct_gap_eV": 1.89, "least_direct_gap_at": "zone-boundary point k = (0, 0, 0.5)", "band_gap_with_spin_orbit_eV": 1.87}, "ground_state": {"method": "r²SCAN+rVV10", "program": "dft", "energy_above_hull_meV_per_atom": 198, "band_gap_eV": 1.43, "magnetic_order": "none"}, "notes_on_the_results": {"notes": ["At their nearest, the two edges' k-points lie 0.30 Å⁻¹ apart.", "Spin–orbit coupling doesn't change the gap in r²SCAN on this structure, and so is taken not to change HSE06's.", "The remaining notes are on the crystal's structure and ground state.", "Its volume ends 6% smaller than in the measured structure from which it began. The calculation leaves out thermal and zero-point expansion."]}, "run_times": {"this_property": ["HSE06 single point (72 atoms, 16 k-points): 18 s on 32 vCPUs (AMD EPYC).", "r²SCAN single point, 2 runs (72 atoms): 6 s (18 k-points) and 13 s (54 k-points) on 16 vCPUs (AMD EPYC).", "r²SCAN single point with band energies, 2 runs (72 atoms, 18 k-points): 9 s (bands at 10 k-points) and 18 s (bands at 45 k-points) on 16 vCPUs (AMD EPYC).", "r²SCAN+SOC single point with band energies (72 atoms, 18 k-points, with a search for the band edges over many further k-points): 20 s on 16 vCPUs (AMD EPYC).", "Together these used 27 vCPU-minutes.", "Of these, the runs added for a study of the band edges with spin–orbit coupling (methods run: r²SCAN, r²SCAN+SOC) used 18 vCPU-minutes.", "A calculation may also rest on runs that weren't added for it."]}}